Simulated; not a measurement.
{"formula": "TaNb3S8", "space_group": "R-3m", "property": "relaxed structure and formation energy", "method": {"name": "r²SCAN+rVV10", "program": "dft", "known_error": "On layered crystals in our tests, it missed measured formation enthalpies by 0.08 eV per atom and volumes by 1.9% on average. Its competing phases and elements may have used any of our builds. Put on one zero, their energies agreed within 0.13 meV per atom in nine of ten, but about one magnetic run in fifty ended in another state."}, "notes": ["A learned potential took the relaxation's first steps, and DFT finished it. No distortion of lower symmetry was looked for, except any that an order of spins or orbitals brings, so the crystal may be unstable against one.", "The values with spin–orbit coupling rest on a further run, with no atom moved. All the others leave it out.", "The hull is built from a list of measured and predicted phases of these elements, in the same method. Most of those were relaxed by a learned potential and then loosely by DFT, which in a few left the potential's cell as it was.", "In our tests the cohesive energies of 22 transition metals missed by 0.4 eV per atom on average, and a compound carries its elements' errors in proportion.", "The states at the Fermi level are averaged over about 0.1 eV.", "A label such as S1 counts that element's sites, in the structure's order.", "The formation energy is relative to bcc Ta, bcc Nb and orthorhombic S₈.", "Our list of phases has no other structure of this formula, so none was compared."], "structure": {"cell": {"a": 6.742, "c": 18.276}, "sites": [["Ta", "3a", 0, 0, 0], ["Nb", "9e", 0.5, 0, 0], ["S", "6c", 0, 0, 0.2495], ["S", "18h", 0.1655, 0.8345, 0.0835]], "relaxed_in": "r²SCAN+rVV10", "before_relaxation": {"source": "a calculated one from the Alexandria database", "space_group": "R-3m", "cell": {"a": 6.768, "c": 20.123}, "sites": [["Ta", "3a", 0, 0, 0], ["Nb", "9e", 0.5, 0, 0], ["S", "6c", 0, 0, 0.2563], ["S", "18h", 0.1653, 0.8347, 0.0767]]}}, "values": {"formation_energy_eV_per_atom": -1.179, "energy_above_hull_meV_per_atom": 43, "cohesive_energy_eV_per_atom": 5.62, "band_gap_eV": 0.0, "states_at_fermi_level_per_eV_per_atom": 0.58, "unenhanced_sommerfeld_coefficient_mJ_per_K2_per_mol_of_atoms": 1.37, "density_g_per_cm3": 4.96, "volume_Å3_per_atom": 19.98, "magnetic_order": "none", "formation_energy_with_spin_orbit_eV_per_atom": -1.177, "band_gap_with_spin_orbit_eV": 0.0, "states_at_fermi_level_with_spin_orbit_per_eV_per_atom": 0.58, "dimensions_of_bonding": 2, "is_polar": false, "nearest_neighbours_Å": {"Ta–S": 2.46, "Nb–S": 2.48}, "neighbours": {"Ta": "6 S at 2.46 Å [TaS₆ octahedron, angles 86 to 94°]", "Nb": "6 S at 2.48 Å [NbS₆ octahedron, angles 86 to 94°]", "S1": "3 Nb at 2.48 Å", "S2": "1 Ta at 2.46 Å and 2 Nb at 2.48 Å"}, "shortest_distances_of_other_pairs_Å": {"Ta–Nb": 3.37, "Nb–Nb": 3.37}, "lowest_mixture_of_other_formulas": [{"formula": "NbS2", "space_group": "P6_3/mmc", "share_of_atoms": 0.75, "formation_energy_eV_per_atom": -1.225, "structure_is_from": "the Materials Project"}, {"formula": "TaS2", "space_group": "P6_3/mmc", "share_of_atoms": 0.25, "formation_energy_eV_per_atom": -1.209, "structure_is_from": "the Materials Project"}], "energy_above_that_mixture_meV_per_atom": 43}, "notes_on_the_results": {"notes": ["Through its 6 S, Ta shares edges with 6 Nb. Through its 6 S, Nb shares edges with 2 Ta and 4 Nb.", "The strongest bonds, judged by their lengths, form layers, and the shortest contact between those is S–S at 3.60 Å.", "No lower state came from starting with parallel or opposed spins."]}, "run_times": {"relaxation_and_ground_state": ["The learned potential PET-MAD, first guess at the structure, which DFT may not use (12 atoms): 10 s on 4 vCPUs (Intel Xeon).", "r²SCAN+rVV10 single point, 3 runs (12 atoms): from 7 s (200 k-points, light settings) to 19 s (50 k-points, spin-polarised) on 4 vCPUs (AMD EPYC), summing to 35 s.", "r²SCAN+rVV10 single point, 8 runs (spin-polarised, light settings): from 6 s (12 atoms, 162 k-points) to 31 s (24 atoms, 100 k-points) on 16 vCPUs, summing to 2.1 min.", "r²SCAN+rVV10 relaxation, 2 runs (12 atoms): 10 s (196 k-points, 7 steps) and 12 s (432 k-points, 6 steps) on 16 vCPUs (AMD EPYC).", "r²SCAN+rVV10 single point with band energies (12 atoms, 6×6×6 k-mesh, bands at 111 k-points): 6 s on 16 vCPUs (AMD EPYC).", "r²SCAN+rVV10 single point with density of states (12 atoms, 108 k-points, 864-point k-mesh for the density of states): 9 s on 16 vCPUs (AMD EPYC).", "r²SCAN+rVV10+SOC single point with density of states (12 atoms, 108 k-points, 864-point k-mesh for the density of states): 17 s on 16 vCPUs (AMD EPYC).", "Together these used 50 vCPU-minutes."]}}